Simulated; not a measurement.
{"film": "amorphous In–Zn oxide (In:Zn = 1:2)", "defect": "one H in an oxygen vacancy", "method": "Plane-wave PAW DFT in VASP 6.6.1, with the potentials In_d, Ga_d_GW, Zn, O and H, at 450 eV, in a periodic amorphous cell of about 72 metal atoms, made self-consistent at the one k-point (¼, ¼, ¼). Each run begins with a rough one in PBEsol, which in a charged cell gives a BRMIX warning, as it starts from neutral atoms. Every run is a single point at a structure that r²SCAN relaxed in our DFT code, in a cell that a learned potential had quenched. A defect's structure is a minimum from a search about one site. It needn't be the lowest there, nor its charge the stable one. The cell has one defect for about 100 O, and a uniform background cancels any charge. Its O are matched to the perfect film's by the least movement, which also names any vacant site, and a distance from the defect is from the nearest of that site and its H. r²SCAN and LAK are meta-GGAs, and HSE06 is a screened hybrid. A shift is a core electron's binding energy, as XPS sees it, less its element's mean in the perfect cell. An initial-state shift has no hole, and is that of the depth of r²SCAN's 1s level, for the metals too. A shift with the hole comes from the cost in total energy of taking an electron from one atom's O 1s, In 3d, Ga 2p or Zn 2p shell and out of the cell, while the valence electrons relax, without spin, and the atoms and the other core electrons are held. That cost less the 1s level's depth is set against its mean over eight O, or two atoms of that metal, drawn at random from the perfect cell, and the difference is added to the initial-state shift. A defect's cell is aligned with the perfect one on the levels of the half of the atoms that lie furthest from the defect. The atoms described are any hydroxyl's O, the nearest metal to any H on metal and, where electrons are trapped, the nearby metal or pair of metals whose spheres gain most s electrons in r²SCAN. Beside an H, those must also match the metals that hold the electrons in our DFT code. If that leaves no O or no metal, the most changed one is added, which is that within 4 Å whose 1s level the defect moves most, up or down. In, Ga and Zn count as bonded to O within 2.65, 2.35 and 2.5 Å, and to H within 2.45, 2.2 and 2.25, and H to O within 1.3.", "film's_making": "The film is modelled by 7 cubic, periodic and stoichiometric cells of 156 atoms, with no surface and no hydrogen of their own. A learned potential cooled each from a melt, at 10 K/ps from 1,900 to 700 K, at no pressure. 1 more of this film's cells was dropped for beginning to crystallise. r²SCAN relaxed the cells to zero pressure, though a cube keeps a shear stress of about 1 GPa, and aged them: it put a vacancy (neutral, and +2) or a proton at each O, or a hydride beside each metal atom, relaxed, undid that and relaxed again, and kept any form that was over 0.04 eV lower with no O–O or metal–metal bond. A wider search can still find lower ones. A sputtered or ALD film isn't made so, and its structure may differ.", "known_errors": "An initial-state shift can have the wrong sign beside a defect: in our first 450 or so defects, r²SCAN's hole added 0.4 to 1.0 eV at a hydroxyl, and took 0.3 to 1.0 eV from a metal with trapped electrons, 0.2 ± 0.1 from a hydride's metal and 0.1 ± 0.2 from an O beside a vacancy. Beside a charged defect that was alone, with no free carriers, the shifts would be roughly 0.2 eV higher for each positive charge and lower for each negative one, which can be 100% of them, and that isn't added. The few drawn atoms leave the zero of the shifts with a hole unsure by about 0.04 eV, or 8% of a shift of 0.5 eV. In five defects' cells, a cutoff of 600 eV or four k-points moved r²SCAN's shifts by at most 0.01 eV, or 2% of their mean size. Between gases, such shifts were within about 5% of those of PySCF with all electrons, though each metal had only two or three gases. No larger cell was tried, and no second code has repeated a film.", "lab_check": "Against hydroxyls' measured O 1s shifts in eight crystalline hydroxides and oxyhydroxides, r²SCAN's were 14% (0.16 eV) off on average, mostly too small, which passes our bar of 25%. LAK's and HSE06's were 12% off. In amorphous InGaZnO₄, ZnGa₂O₄ and ZnAl₂O₄, seven separations of O 1s from a metal's line, less the same in that metal's own oxide, were 92% (0.23 eV) off in r²SCAN, which misses that bar, though the sources themselves scatter by 0.1 to 0.3 eV. The shifts of metal–metal bonds in GaSe and InSe had the right sign and were 33% too small, but are too few for a test. No shift at a vacancy or a hydride was checked.", "series": "XPS shifts: single H atoms in oxygen vacancies in amorphous In–Zn oxide (In:Zn = 1:2)", "cell": {"name": "cell 7, site 108", "atoms_with_no_defect": "In24 Zn48 O84", "side_Å": 12.44, "film's_density_g/cm³": 6.17}, "charge": "+1", "hydrogen_is": "H on metal", "metals_about_the_vacant_site_in_the_perfect_film": "Zn4", "atoms_within_4_Å_of_the_defect_or_described_below,_by_their_numbers_in_this_cell,_xyz_in_Å": "the vacant site: 0.18 -0.16 0.33; H 155: 0.00 0.00 0.00; Zn 68: 0.11 -0.53 -1.58; Zn 31: -1.46 0.56 0.95; Zn 30: 2.29 0.73 1.09; O 105: -2.31 1.67 -0.34; O 149: -2.27 -0.97 1.80; O 141: 0.89 0.74 -2.91; O 127: 0.74 -2.36 -1.93; Zn 62: -0.08 0.62 3.36; O 82: 3.26 -0.78 0.48; Zn 48: 0.01 -3.23 -0.38; O 140: 1.71 1.14 2.84; O 79: 2.16 2.40 0.18; O 98: -1.53 -0.70 -2.78; Zn 35: -1.81 1.34 -2.39; O 85: -1.35 1.84 2.59; In 4: 1.50 2.58 -1.78; Zn 41: -1.22 -2.23 2.74; O 89: 0.29 -1.37 3.64; O 102: -1.98 -2.84 -0.70; O 113: -0.17 -3.45 1.58; O 146: -0.64 2.98 -2.01; Zn 54: -2.95 -1.80 -1.96", "atoms": [{"line": "O 1s of atom 149", "is": "the most changed O within 4 Å", "neighbours_(and_how_many_O_each_metal_has)": "Zn at 1.89 Å (4 O), Zn at 1.93 Å (3 O), Zn at 2.00 Å (4 O), Zn at 2.24 Å (4 O)", "from_the_defect_Å": 2.97, "in_the_perfect_film": "Zn at 1.95 Å (4 O), Zn at 1.95 Å (4 O), Zn at 2.00 Å (4 O), Zn at 2.12 Å (5 O)", "moved_from_there_Å": 0.09, "initial-state_shift_in_r²SCAN_eV": 0.03, "of_which_the_change_from_the_perfect_film_eV": 0.44, "shift_with_the_hole_eV": {"r²SCAN": 0.04, "LAK": 0.02, "HSE06": 0.02}}, {"line": "Zn 2p of atom 68", "is": "the nearest metal to an H on metal", "neighbours": "O at 1.97, 2.00 and 2.04 Å; H at 1.67 Å; nearest metal Zn at 2.79 Å", "from_the_defect_Å": 1.67, "in_the_perfect_film": "O at 1.93, 1.98, 2.01 and 2.03 Å; nearest metal Zn at 2.82 Å", "moved_from_there_Å": 0.02, "initial-state_shift_in_r²SCAN_eV": 0.94, "of_which_the_change_from_the_perfect_film_eV": 0.61, "shift_with_the_hole_eV": {"r²SCAN": 0.63, "LAK": 0.63, "HSE06": 0.65}}], "other_atoms_within_4_Å": {"columns": "the atom (and its neighbours), its distance from the defect in Å, its initial-state shift in r²SCAN, and the change in that from the perfect film, in eV", "rows": ["Zn 31 (3 O and 1 H, was 4 O) 1.83 0.67 0.71", "Zn 30 (3 O, was 4 O) 2.41 0.32 0.76", "O 105 (In2Zn2) 2.87 0.05 -0.06", "O 141 (In2Zn2) 3.13 0.29 -0.02", "O 127 (InZn3) 3.14 0.23 -0.11", "Zn 62 (4 O) 3.14 0.26 0.19", "O 82 (In2Zn) 3.15 0.07 0.16", "Zn 48 (4 O) 3.16 -0.01 -0.08", "O 140 (Zn4) 3.21 -0.12 -0.08", "O 79 (InZn3) 3.24 -0.22 0.10", "O 98 (In2Zn3) 3.25 0.18 0.01", "Zn 35 (5 O) 3.28 0.23 0.01", "O 85 (InZn3) 3.38 0.33 0.07", "In 4 (6 O) 3.48 -0.02 -0.06", "Zn 41 (4 O) 3.48 0.23 0.14", "O 89 (InZn3) 3.53 0.21 0.23", "O 102 (InZn3) 3.53 -0.25 0.12", "O 113 (InZn3, was InZn4) 3.54 0.07 -0.07", "O 146 (In2Zn2) 3.65 0.12 -0.04", "Zn 54 (4 O) 3.97 -0.07 -0.01"]}, "initial-state_shifts_in_r²SCAN_of_the_cell's_83_O": {"mean_change_from_the_perfect_film_of_the_13_within_4_Å_eV": 0.06, "greatest_eV": {"here": 0.62, "at_the_same_sites_in_the_perfect_film": 0.58}, "number_over_+0.8_eV": {"here": 0, "at_the_same_sites_in_the_perfect_film": 0}}, "rough_addition_to_the_shifts_beside_the_defect_if_it_were_alone,_with_no_background_or_free_carriers,_as_a_point_charge_in_the_film's_calculated_static_permittivity_eV": 0.19, "mean_seconds_for_one_hole_on_16_vCPUs,_with_the_last_two_starting_from_r²SCAN's_orbitals": {"the start in PBEsol": 182, "r²SCAN": 401, "LAK": 362, "HSE06": 1826}, "run_times": ["r²SCAN ground state, with core levels and field gradients, in VASP, 2 runs (156 atoms): 590 to 953 s each on 16 vCPUs (AMD EPYC, Intel Xeon).", "single points with a core hole in r²SCAN, then LAK, then HSE06, in VASP, 2 runs (156 atoms): 2,417 to 3,128 s each on 16 vCPUs (AMD EPYC, Intel Xeon).", "LAK ground state, with core levels and field gradients, in VASP (156 atoms): 828 s on 16 vCPUs (AMD EPYC).", "HSE06 ground state, with core levels and field gradients, in VASP (156 atoms): 3,210 s on 16 vCPUs (AMD EPYC)."]}